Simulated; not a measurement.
{"formula": "MoCr10C3", "space_group": "Fm-3m", "property": "altermagnetism and spin splitting", "method": {"name": "r²SCAN", "program": "dft", "known_error": "Its classing of a given order agreed with a second analysis for all 137 antiferromagnets in our tests, so it is as sure as the calculated order and structure."}, "notes": ["The remaining notes are on the crystal's structure and ground state.", "r²SCAN puts the magnetic metals Cr, Fe and Co too low in energy beside many of their compounds, so one that has been made can seem unstable, most of all where that element is among its competing phases.", "r²SCAN can give a metal moments that are too large, or that the real one lacks, and can choose the wrong order."], "caution": "The crystal's structure or ground state is in some doubt; see the notes after the results.", "values": {"is_altermagnet": false, "largest_spin_moment_within_a_sphere_μB": 2.14}, "structure": {"cell": {"a": 10.778}, "sites": [["Mo", "8c", 0.25, 0.25, 0.25], ["Cr", "32f", 0.3848, 0.3848, 0.3848], ["Cr", "48h", 0, 0.1707, 0.1707], ["C", "24e", 0.273, 0, 0]], "relaxed_in": "r²SCAN", "starting_structure": "a calculated one from the Alexandria database"}, "ground_state": {"method": "r²SCAN", "program": "dft", "energy_above_hull_meV_per_atom": 125, "magnetic_order": "antiferromagnetic"}, "notes_on_the_results": {"notes": ["In the calculated order, spins are opposed in all of the Cr2–Cr2 pairs at 2.42 Å and in all of the Cr1–Cr1 pairs at 2.48 Å. An element's sites are numbered as they come in the structure. The real crystal's pattern can be another.", "It isn't an altermagnet, since an inversion takes one spin's atoms to the other's, which makes the two spins' bands the same at every k-point. None of the orders that were searched is one.", "The remaining notes are on the crystal's structure and ground state.", "A non-collinear magnetic order, of which none was calculated, is likely to be lower.", "In its magnetic order, a distortion strains the crystal by up to 0.3% and shifts atoms by up to 0.08 Å, which is averaged out in the structure that is given."]}}